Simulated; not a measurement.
{"material": "Im-3m Fe(110) on Pm-3m Ba₃SnO(110)", "family": "joints between two conductors", "design": {"substrate": "Ba3SnO", "film": "Fe", "fit": 1}, "method": "One abrupt interface between two stoichiometric slabs in vacuum, at 0 K, with the film strained to the substrate. Indices are on the axes of each space group's standard setting. Each crystal was relaxed beforehand in r²SCAN+rVV10 in VASP. The learned potential PET-MAD ranked its faces and endings, and with D3 chose the arrangement, and but for magnetic metals and some other magnets set the film's thinning and inner displacements and each slab's far face, which DFT holds as they are. r²SCAN+rVV10 in our DFT code (PAW, 480 eV, dipole correction) relaxed up to 6 Å on each side of the interface, and the same atoms of each slab alone, for up to three pairs of endings. The values are those of the pair with the highest work of separation less the cost of its two cuts, which is the potential's less what the bare slabs gain in DFT.", "check_against_measurements": {"summary": "The works were compared with published values for 30 pairs. The 6 pairs of solid elements, whose values rest on estimated surface energies, were 0.27 J/m² off (root mean square), but the 24 of a metal on a carbide, nitride or boride, mostly measured as liquid drops and then raised by 28% (the median by which the solid metals' calculated surface energies exceed their liquids' measured surface tensions), were 1.3 J/m² too high on average, and their differences hardly beat predicting none (1.15 against 1.26 J/m²). The work functions of 41 faces, nearly all of elements, were 0.31 eV off, and 0.11 eV too low on average. Works between other compounds, and the distance, are unchecked. About a fifth of the library was added after this comparison: most of its magnets, ordered alloys and semimetals, every crystal of over 24 atoms, and those with Pr, Nd or a noble gas.", "properties": {"work of separation": {"bar": "missed, with an error in a change of 1.18 J/m², against a bar of 0.45 and 1.44 for predicting no change", "least_change_taken_as_resolved": "1.45 J/m²"}, "contact potential": {"bar": "missed, with an error in a change of 0.41 eV, against a bar of 0.30 and 0.82 for predicting no change", "least_change_taken_as_resolved": "0.45 eV"}}}, "warnings": ["Nothing tests how far the two crystals would react in time, or whether this interface could be grown. Other faces, endings or oxygen contents can give very different values."], "caution": "Some of these results are doubtful; see the notes after them.", "substrate": {"formula": "Ba3SnO", "space_group": "Pm-3m", "lattice_lengths_A": [5.438, 5.438, 5.438], "face": "(110)", "cells_in_the_ending": 1, "outer_planes_before_relaxing": "Ba, BaSnO at 1.9 Å (the cut goes through a plane of Ba₂, and leaves it partly filled, with Ba)", "on_the_relaxed_bare_face": "each element's outermost atom lies at a depth of 0.0 Å for Ba, 1.5 Å for O and 1.7 Å for Sn", "bare_work_function_eV": 1.75}, "film": {"formula": "Fe", "space_group": "Im-3m", "lattice_lengths_A": [2.855, 2.855, 2.855], "face": "(110)", "cells_in_the_ending": 1, "outer_planes_before_relaxing": "Fe, Fe at 2.0 Å", "note": "The lattice lengths are the unstrained crystal's, and the bare levels the strained film's.", "bare_work_function_eV": 5.21}, "fit": "8 cells of Fe(110) on 1 of Ba₃SnO(110), with [001] along [001], in 41.8 Å² and 63 atoms; the film is strained by −4.8% and −4.8% in the plane and +5.2% along its normal", "values": {"work_of_separation_J_per_m2": 1.36, "shortest_distance_across_A": 3.06, "contact_potential_eV": 3.46}, "standard_errors": {"contact_potential_eV": 0.09}, "definitions": {"work_of_separation_J_per_m2": "The energy to part the interface into two relaxed slabs, with the film still strained.", "shortest_distance_across_A": "The shortest distance between an atom of the substrate and one of the film.", "contact_potential_eV": "The film's work function less the substrate's, on the bare faces that join.", "standard_errors": "Rough allowances for tied endings, a field in a slab, charge in r²SCAN's bands or a semimetal's gap on the k-mesh. They aren't statistical, and leave out the method's own error."}, "search": ["the learned potential PET-MAD, with D3's dispersion, relaxed 32 placings, and has a work of separation of 1.23 J/m² for this one", "Ba₃SnO ends, before relaxing and in one cell of its face, in Ba, BaSnO at 1.9 Å (the cut goes through a plane of Ba₂, and leaves it partly filled, with Ba)", "the potential has no spin, and was given Cr in place of Fe", "in the search, ferromagnetic Fe kept its bulk's structure throughout"], "other_endings": [], "bonding": "shortest distance across 3.06 Å (Fe–Ba, the film's atom first); contacts within 1.17 times their covalent radii and 0.7 Å of both atoms' shortest: Fe–Ba 12.0 per nm² at 3.06–3.99 Å", "structure": {"cell_A": [[5.438, 0.0, 0.0], [0.0, 7.69, 0.0], [0.0, 0.0, 38.4]], "symbols": "Ba Ba Sn O Ba Ba Ba Sn O Ba Ba Ba Sn O Ba Fe Fe Fe Fe Fe Fe Fe Fe Fe Fe Fe Fe Fe Fe Fe Fe Fe Fe Fe Fe Fe Fe Fe Fe Fe Fe Fe Fe Fe Fe Fe Fe Fe Fe Fe Fe Fe Fe Fe Fe Fe Fe Fe Fe Fe Fe Fe Fe", "substrate_atoms": 15, "positions_from_the_learned_potential_A": [[2.71, 6.25, 7.13], [5.43, 3.7, 8.48], [5.44, 7.58, 8.8], [2.72, 4.2, 8.58], [2.72, 1.77, 10.35], [2.72, 5.56, 10.76], [0.0, 0.0, 12.47], [0.0, 3.85, 12.47], [2.72, 0.0, 12.47], [2.77, 5.53, 14.35], [2.66, 1.93, 14.63], [5.22, 3.29, 17.38], [5.39, 7.58, 16.12], [2.89, 3.94, 16.29], [2.64, 6.1, 17.74], [5.34, 1.13, 31.27], [3.98, 1.13, 29.14], [5.34, 1.13, 27.02], [3.98, 1.13, 24.89], [5.34, 1.13, 22.77], [3.98, 1.13, 20.64], [5.34, 4.98, 31.27], [3.98, 4.98, 29.14], [5.34, 4.98, 27.02], [3.98, 4.98, 24.89], [5.34, 4.98, 22.77], [3.98, 4.98, 20.64], [1.27, 3.06, 31.27], [5.34, 3.06, 29.14], [1.27, 3.06, 27.02], [5.34, 3.06, 24.89], [1.27, 3.06, 22.77], [5.34, 3.06, 20.64], [2.63, 1.13, 31.27], [1.27, 1.13, 29.14], [2.63, 1.13, 27.02], [1.27, 1.13, 24.89], [2.63, 1.13, 22.77], [1.27, 1.13, 20.64], [1.27, 6.9, 31.27], [5.34, 6.9, 29.14], [1.27, 6.9, 27.02], [5.34, 6.9, 24.89], [1.27, 6.9, 22.77], [5.34, 6.9, 20.64], [2.63, 4.98, 31.27], [1.27, 4.98, 29.14], [2.63, 4.98, 27.02], [1.27, 4.98, 24.89], [2.63, 4.98, 22.77], [1.27, 4.98, 20.64], [3.98, 3.06, 31.27], [2.63, 3.06, 29.14], [3.98, 3.06, 27.02], [2.63, 3.06, 24.89], [3.98, 3.06, 22.77], [2.63, 3.06, 20.64], [3.98, 6.9, 31.27], [2.63, 6.9, 29.14], [3.98, 6.9, 27.02], [2.63, 6.9, 24.89], [3.98, 6.9, 22.77], [2.63, 6.9, 20.64]], "relaxed_positions_A": [[2.71, 6.25, 7.13], [5.43, 3.7, 8.48], [5.44, 7.58, 8.8], [2.72, 4.2, 8.58], [2.72, 1.77, 10.35], [2.72, 5.56, 10.76], [0.0, 0.0, 12.47], [0.0, 3.85, 12.47], [2.72, 0.0, 12.47], [2.75, 5.53, 14.39], [2.66, 1.93, 14.61], [5.21, 3.27, 17.32], [5.4, 7.5, 16.0], [2.88, 3.92, 16.35], [2.65, 6.14, 17.84], [5.34, 1.13, 31.17], [3.98, 1.13, 29.04], [5.34, 1.13, 26.92], [3.99, 1.13, 24.83], [5.34, 1.14, 22.72], [3.98, 1.13, 20.62], [5.34, 4.98, 31.17], [3.98, 4.98, 29.04], [5.34, 4.98, 26.92], [3.98, 4.98, 24.84], [5.34, 4.97, 22.77], [3.98, 4.97, 20.71], [1.27, 3.05, 31.17], [5.34, 3.05, 29.04], [1.27, 3.05, 26.92], [5.34, 3.05, 24.83], [1.27, 3.05, 22.73], [5.34, 3.06, 20.69], [2.62, 1.13, 31.17], [1.27, 1.13, 29.04], [2.62, 1.13, 26.92], [1.26, 1.13, 24.83], [2.62, 1.13, 22.73], [1.27, 1.13, 20.61], [1.27, 6.9, 31.17], [5.34, 6.9, 29.04], [1.27, 6.9, 26.92], [5.34, 6.9, 24.84], [1.25, 6.9, 22.76], [5.34, 6.89, 20.6], [2.62, 4.98, 31.17], [1.27, 4.98, 29.04], [2.62, 4.98, 26.92], [1.26, 4.98, 24.84], [2.62, 4.98, 22.77], [1.26, 4.97, 20.7], [3.98, 3.05, 31.17], [2.62, 3.05, 29.04], [3.98, 3.05, 26.92], [2.62, 3.05, 24.83], [3.98, 3.05, 22.73], [2.63, 3.06, 20.6], [3.98, 6.9, 31.17], [2.62, 6.9, 29.04], [3.98, 6.9, 26.92], [2.62, 6.9, 24.84], [4.0, 6.9, 22.77], [2.63, 6.9, 20.8]], "largest_force_eV_per_A": 0.064}, "notes_on_the_results": {"warnings": ["Ba₃SnO has few states at its Fermi level, which its faces, strain or doping can therefore move, and it's calculated without spin–orbit coupling. On this k-mesh its slab shows a gap of 0.18 eV, within which that level is unsure, and the standard errors allow half of it."]}, "run_times": ["structure search with the learned potential PET-MAD and D3 (63 atoms): 91 s on 16 vCPUs (AMD EPYC).", "r²SCAN+rVV10 relaxation of a slab in our DFT code, 2 runs (48 to 63 atoms): 76 to 654 s each on 16 vCPUs (AMD EPYC).", "r²SCAN+rVV10 single point of a slab in our DFT code (63 atoms): 880 s on 60 vCPUs (Intel Xeon).", "r²SCAN+rVV10 relaxation of a slab in our DFT code (15 atoms): 32 s on 16 vCPUs (AMD EPYC).", "r²SCAN+rVV10 single point of a slab in our DFT code (15 atoms): 85 s on 16 vCPUs (AMD EPYC).", "r²SCAN+rVV10 single point of a slab in our DFT code (48 atoms): 327 s on 16 vCPUs (AMD EPYC)."]}